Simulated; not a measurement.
{"formula": "Na2MoO2F4·H2O", "space_group": "P2_12_12_1", "property": "band gap", "method": {"name": "HSE06, without phonons or spin–orbit coupling, but for the values that name the coupling", "program": "dft"}, "notes": ["HSE06's band edges were sought on its k-mesh, at points where the ground state's bands lie at or near their edges, and where its own levels pointed to a narrower gap. So a place that symmetry doesn't fix is usually taken from those bands, and is only rough.", "Coordinates of k are in the reciprocal axes of the conventional cell."], "structure": {"cell": {"a": 5.312, "b": 5.703, "c": 18.575}, "sites": [["Na", "4a", 0.2346, 0.1731, 0.2495], ["Na", "4a", 0.2393, 0.7375, 0.3625], ["Mo", "4a", 0.2324, 0.2635, 0.6326], ["O", "4a", 0.0473, 0.9095, 0.875], ["O", "4a", 0.1398, 0.7174, 0.0491], ["O", "4a", 0.0982, 0.6754, 0.4781], ["H", "4a", 0.0688, 0.2365, 0.0106], ["H", "4a", 0.0842, 0.5083, 0.4867], ["F", "4a", 0.031, 0.4208, 0.3246], ["F", "4a", 0.0813, 0.4745, 0.1744], ["F", "4a", 0.1038, 0.9497, 0.6267], ["F", "4a", 0.1396, 0.2113, 0.7434]], "relaxed_in": "r²SCAN+rVV10", "starting_structure": "a measured one from the Crystallography Open Database"}, "values": {"band_gap_eV": 5.35, "gap_type": "indirect", "valence_top_at": "Γ", "conduction_bottom_at": "zone-boundary point k = (0.5, 0, 0)", "least_direct_gap_eV": 5.38, "least_direct_gap_at": "near k = (0.25, 0, 0)", "band_gap_with_spin_orbit_eV": 5.34}, "ground_state": {"method": "r²SCAN+rVV10", "program": "dft", "energy_above_hull_meV_per_atom": 2, "band_gap_eV": 4.03, "magnetic_order": "none"}, "notes_on_the_results": {"notes": ["The gap with spin–orbit coupling is HSE06's, less the 0.01 eV that the coupling takes from the gap in r²SCAN on this structure.", "The remaining notes are on the crystal's structure and ground state.", "Its volume ends 6% smaller than in the measured structure from which it began. The calculation leaves out thermal and zero-point expansion."], "on_the_method": {"known_error": "In our tests on 35 oxides of early transition metals to which it gave over 4 eV, HSE06's gap was always wider than the measured one, mostly an edge of absorption, by 1.0 eV on average."}}, "run_times": {"this_property": ["HSE06 single point with band energies (48 atoms, 12 k-points, bands at 7 k-points): 70 s on 16 vCPUs (AMD EPYC).", "r²SCAN single point (48 atoms, 18 k-points): 30 s on 4 vCPUs (AMD EPYC).", "r²SCAN single point (48 atoms, 64 k-points): 24 s on 16 vCPUs (AMD EPYC).", "r²SCAN single point with band energies, 2 runs (48 atoms, 18 k-points): 17 s (bands at 30 k-points) and 21 s (bands at 15 k-points) on 16 vCPUs (AMD EPYC).", "r²SCAN+SOC single point with band energies (48 atoms, 18 k-points, with a search for the band edges over many further k-points): 4.1 min on 16 vCPUs (AMD EPYC).", "Together these used 1.7 vCPU-hours.", "Of these, the runs added for a study of the band edges with spin–orbit coupling (methods run: r²SCAN, r²SCAN+SOC) used 84 vCPU-minutes.", "A calculation may also rest on runs that weren't added for it."]}}